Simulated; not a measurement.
{"formula": "Sc5PdAg4", "space_group": "P4/mmm", "property": "Bader charges", "method": {"name": "r²SCAN, with Bader's analysis of the density", "program": "our DFT code", "known_error": "In our tests on over 100 crystals, our DFT code's and VASP's mean charges of an element differed by 0.01 e in the median, and by about 0.3 e at most, in perchlorates, where our DFT code's match a calculation with all the electrons."}, "notes": ["Sites are numbered by element in the order of the structure's list, and are given only where an element's atoms differ by 0.05 e or more.", "A Bader charge is not an oxidation state: in a salt it's usually smaller, and in an alloy it also counts how the atoms share the space.", "Our own script averages the atoms' charges, and gives any maximum of the density on a bond between two like atoms of a non-metal or metalloid to those atoms.", "Electrons between the atoms, as in an electride, count as an atom's unless the density has a maximum there."], "values": {"mean_charges_e": {"Sc": 1.56, "Pd": -1.74, "Ag": -1.51}, "charges_of_unlike_sites_e": {"Ag1": -1.55, "Ag2": -1.48}, "mean_basin_volumes_Å3": {"Sc": 11.9, "Pd": 26.4, "Ag": 27.3}}, "structure": {"cell": {"a": 3.384, "c": 17.023}, "sites": [["Sc", "1a", 0, 0, 0], ["Sc", "2g", 0, 0, 0.203], ["Sc", "2g", 0, 0, 0.4068], ["Pd", "1d", 0.5, 0.5, 0.5], ["Ag", "2h", 0.5, 0.5, 0.1007], ["Ag", "2h", 0.5, 0.5, 0.3044]], "relaxed_in": "r²SCAN", "starting_structure": "a calculated one from the Alexandria database"}, "ground_state": {"method": "r²SCAN", "program": "our DFT code", "energy_above_hull_meV_per_atom": 2, "magnetic_order": "none"}, "run_times": {"this_property": ["Our DFT code, r²SCAN single point with Bader charges (10 atoms, 484 k-points): 27 s on 4 vCPUs (AMD EPYC)."]}}